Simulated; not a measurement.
{"formula": "CaZr2TeO8", "space_group": "Cmmm", "property": "point defect", "of": {"defect": "Te vacancy"}, "method": {"name": "r²SCAN supercell at one k-point, searched from several starting structures in PBEsol, corrected for its size, and set against HSE06's band edges", "program": "VASP 6.6.1, with our DFT code for the band edges and the permittivity, and pydefect 0.10.1 for the correction"}, "notes": ["Charges from +4 to −6 were calculated, in a supercell of 48 atoms whose images lie 9.5 Å apart. There, at one mean-value k-point, away from Γ, VASP relaxed 86 defect structures with PBEsol, and then, with r²SCAN, the best at each charge that the defect held. A relaxation stops, often at its first step in the second functional, once it is predicted to gain under 4 meV more in the first or 8 meV in the second, and that gain is counted. One that runs out of steps may have up to 50 meV left. The size correction (after Kumagai and Oba) uses a static permittivity of 15.9 to 19.2 by axis.", "Only the nearest neighbours are listed, so longer bonds may be left out.", "The remaining notes are on the crystal's structure and ground state.", "The gap in r²SCAN is typically 20 to 30% too narrow, by our tests."], "caution": "Some of these results are doubtful; see the notes after them.", "structure": {"cell": {"a": 6.759, "b": 6.889, "c": 6.605}, "sites": [["Ca", "2a", 0, 0, 0], ["Zr", "4l", 0, 0.5, 0.2442], ["Te", "2d", 0, 0, 0.5], ["O", "4i", 0, 0.3204, 0], ["O", "4j", 0, 0.285, 0.5], ["O", "8o", 0.195, 0, 0.2894]], "relaxed_in": "r²SCAN", "starting_structure": "a calculated one from the Alexandria database"}, "values": {"stable_charges": null, "transition_levels": null, "formation_energy_with_fermi_level_at_valence_band_top_eV": null, "formation_energy_with_fermi_level_in_mid_gap_eV": null}, "ground_state": {"method": "r²SCAN", "program": "our DFT code", "energy_above_hull_meV_per_atom": 63, "magnetic_order": "none"}, "notes_on_the_results": {"notes": ["The band edges are HSE06's, by our DFT code, 3.9 eV apart. Aligned by the mean electrostatic potential, HSE06's valence-band top lies 0.80 eV below r²SCAN's, and its conduction-band bottom 0.34 eV above r²SCAN's, whose gap is 2.80 eV with the supercell's settings. These values leave out spin–orbit coupling, which hardly changes the ground state's gap. Unless it is said below, a deep level stays put while those edges move, so its depth changes by that edge's shift.", "The defect's levels aren't settled, since at a charge of +4 the whole cell rearranged. Started from the same rearrangement, the perfect supercell gains nothing that matters in PBEsol, so the rearrangement is the defect's own, and reaches too far for this cell.", "The study goes on without counting those runs of the defect, so none of the numbers below is settled. As the Fermi level rises through the gap, the defect's charge goes from +4 to +3, then +1, then −1, then −2, then −3, then −4, then −6. (+4/+3) lies 0.28 eV above the valence-band top and 3.66 eV below the conduction-band bottom. (+3/+1) lies 1.52 eV above the valence-band top and 2.42 eV below the conduction-band bottom. It takes more than one electron at once (negative U), and there the charge +2 lies 0.20 eV higher. (+1/−1) lies 1.54 eV above the valence-band top and 2.40 eV below the conduction-band bottom. It takes more than one electron at once (negative U), and there the charge 0 lies 0.14 eV higher. (−1/−2) lies 2.11 eV above the valence-band top and 1.83 eV below the conduction-band bottom. (−2/−3) lies 2.37 eV above the valence-band top and 1.57 eV below the conduction-band bottom. (−3/−4) lies 2.38 eV above the valence-band top and 1.56 eV below the conduction-band bottom. (−4/−6) lies 2.74 eV above the valence-band top and 1.20 eV below the conduction-band bottom. It takes more than one electron at once (negative U), and there the charge −5 lies 0.38 eV higher with its hole self-trapped (and its self-interaction taken out).", "At a charge of −6, its 6 nearest O (at first 1.92 to 1.96 Å away) move about 0.25 Å outwards. At a charge of −4, its 6 nearest O (at first 1.92 to 1.96 Å away) move by up to 0.5 Å outwards and 0.2 Å inwards, and two O have formed a bond of 1.43 Å. At a charge of −3, with one unpaired electron and 91% of the atoms' spin on two O, its 6 nearest O (at first 1.92 to 1.96 Å away) move by up to 0.5 Å outwards and 0.4 Å inwards, and two O have formed a bond of 1.32 Å. At a charge of −2, one O atom nearby moves 1.8 Å away from the site, and then has 2 Zr at 1.97 to 2.29 Å and 1 Ca at 2.35 Å, while 2 other O atoms move 1.2 to 1.6 Å towards the site, and 3 atoms have between them formed 2 O–O bonds of 1.41 to 1.46 Å. At a charge of −1, with one unpaired electron and 92% of the atoms' spin on three O, one O atom nearby moves 2.7 Å, into the empty site, and then has 2 O at 1.36 Å, while 2 other O atoms move 1.3 to 2.0 Å.", "Formation energy, not settled: 9.25 eV with the Fermi level in mid-gap (4.82 eV at the valence-band top and −0.06 eV at the conduction-band bottom), under the conditions of growth that favour the defect most, with a chemical potential, counted from the element at 0 K, of −1.30 eV for Te, in equilibrium with O₂ gas at 1000 K and 1 bar, solid ZrO₂ from the Materials Project, solid CaZrTeO₆ from our own calculations and solid Ca₅Te₃O₁₄ from the Materials Project. Under the conditions that favour it least, it costs 0.19 eV more. Where the energy is below zero, the defect would form until it had moved the Fermi level. These energies put the crystal 63 meV per atom above its competing phases of other formulas, so it is taken as level with them, which narrows the chemical potentials' range or fixes them.", "At a charge of −2 the defect can capture a hole from the valence-band top, which frees 2.11 eV. Its luminescence isn't settled, since its levels aren't, so these numbers are only for information. The atoms then rearrange, by 23.6 amu^½ Å in mass-weighted distance, and give 1.13 eV to phonons, so the emission peaks at 0.98 eV. Of that relaxation, 0.37 eV is the correction for the cell's size, mostly for the ions' polarisation beyond it. The motion and its forces are only those within the cell. An atom moves by 1.5 Å or more, so that distance is too long if a like site lies nearer. By the forces that set off that motion, the phonons' mean energy is 44 meV, and so the Huang–Rhys factor is 26. That makes the band 0.52 eV wide at half its height in the cold, and 0.63 eV at 300 K. The two states' parabolas cross 0.21 eV up, which is the classical barrier to capture without light. Any error in HSE06's gap passes into these energies.", "At a charge of +4, +3, +2, 0, −2, −3, −4, −5 and −6 at least one starting structure didn't settle, or rearranged the whole cell, and is left out. At a charge of −4 or above, the vacancy's holes can bond the anions around it in many ways. So further starting structures brought those anions together, or moved one towards the empty site. The most promising new structures, if any, were also relaxed in r²SCAN, and count where it finds them clearly lower. A still lower one isn't ruled out. That near the valence-band top, and at so high a charge, (+4/+3) may not lie in the gap at all, given the error of the correction for the cell's size. At a charge of −6 the correction for the cell's size is 7.2 eV. It takes the charge as a point, and hasn't been tested here at so high a charge, so what rests on that state is less sure than usual.", "These further numbers aren't settled. Another state at a charge of +4 isn't counted, since the whole cell rearranged. If it is counted, then by r²SCAN's own states, at +4, +3, +2, +1, 0, −1, −2, −3, −4, −5 and −6, without the trapped one, (+4/+3) lies 0.57 eV above the valence-band top."], "on_the_method": {"known_error": "This sort of defect wasn't checked systematically, but donors' levels deeper than 0.1 eV were 0.4 eV from measured ones on average, and anion vacancies' 0.6 eV; formation energies were 0.5 eV off for Schottky and Frenkel pairs, nearly all in halides, and a like calculation of neutral oxygen vacancies was 0.8 eV off."}}, "run_times": {"this_property": ["Our DFT code, r²SCAN single point (12 atoms, 72 k-points): 8 s on 4 vCPUs (Intel Xeon).", "Our DFT code, HSE06 single point (12 atoms, 64 k-points): 36 s on 16 vCPUs (Intel Xeon).", "Our DFT code, r²SCAN single point with band energies (12 atoms, 108 k-points, bands at 4 k-points): 10 s on 4 vCPUs (Intel Xeon).", "Our DFT code, r²SCAN DFPT Γ-point phonons, permittivity and Born charges with their ground state (12 atoms, 72 k-points, further k-points of its own for the field's response): 27 s on 16 vCPUs (AMD EPYC).", "pydefect, finite-size charge corrections, 102 runs: 2 to 4 s each on 4 vCPUs, summing to 4.2 min.", "Its runs, timed or not, include those on the perfect crystal, and any on an element, but not those behind its hull of competing phases."]}}